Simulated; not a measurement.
{"material": "amorphous SiO₂/largely crystalline HfO₂ with an oxide layer of 75% Eu and 25% Pr", "family": "dipole layers between amorphous silica and largely crystalline hafnia", "design": {"dopant": "Eu", "codopant": "Pr", "share": 25}, "added_cations_1e14_per_cm2": {"Eu": 5.44, "Pr": 1.81}, "method": "Learned potentials made this structure. NEP89 quenched the two films, and PET-MAD relaxed them, and then, with every mass set to 25 u, melted the middle of the stack at 5000 K, held it at 3200 K for 4.5 ps, cooled it to 1400 K in 9 ps and then to 100 K, and relaxed it. r²SCAN in VASP at 420 eV (PAW, Γ point, dipole correction) then relaxed it for up to 12 steps, towards 0.12 eV/Å. Atoms tagged 0 stayed where the potentials put them, and those tagged 2 moved as one body. A threshold shift is the vacuum step of a blank, which is the same stack with a layer of HfO₂, less this stack's. The learned potential is poor for open 4f shells, so it melted Y in place of Eu, and only the DFT relaxation tells the two apart. There Eu is trivalent, with its 4f electrons held in the core, so their levels are left out of the gap. The learned potential is poor for open 4f shells, so it melted La in place of Pr, and only the DFT relaxation tells the two apart. There Pr is trivalent, with its 4f electrons held in the core, so their levels are left out of the gap. Our DFT code has no PAW file of Eu, Gd or Yb with 4f in the core, so VASP calculated these cells. The undoped ones are our DFT code's.", "check_against_measurements": "This method missed its check: for six elements, differences between mean shifts were 0.32 V off, where 0.25 was allowed and predicting no change gives 0.44. That supports a large change's direction, and not its size. The other quantities are unchecked. No measured shift was compared for Eu. No measured shift was compared for Pr.", "limits": "There is no silicon channel, gate metal or fixed charge, and the layer was put at the interface by hand. The potentials have no explicit long-range electrostatics. PET-MAD's energies favour large dipoles more than r²SCAN's do, so it probably exaggerates differences between layers. The slab's free faces can set its gap. The melt's height is fixed by an assumed volume for each oxide, which the added thickness mostly repeats.", "note": "This is one small glass. Its step scatters from glass to glass by 0.6 to 1.2 V, depending on the layer, so only the mean of many is a prediction. A state's shares are of its weight inside VASP's PAW spheres, and another division would give other shares.", "caution": "Some of these results are doubtful; see the notes after them.", "zero_of_the_shifts": "The blank only adds HfO₂ to HfO₂, which should shift nothing, yet its vacuum step lies 0.26 ± 0.05 V from that of the stack with no layer, for an unknown cause. So the zero of these shifts is unsure by about that much, and those from the blank were mostly more negative than the measured ones.", "threshold_shift_of_all_cells_V": {"mean": -0.383, "standard_error": 0.066, "cells": 128, "mean_from_the_stack_with_no_layer": -0.118}, "r2SCAN": {"vacuum_step_hafnia_less_silica_eV": -0.542, "slab_gap_eV": 4.283, "highest_filled_state_shares": {"O": 0.87, "Si": 0.0, "Hf": 0.1, "Eu": 0.01, "Pr": 0.02}, "lowest_empty_state_shares": {"O": 0.44, "Si": 0.48, "Hf": 0.04, "Eu": 0.04, "Pr": 0.0}, "threshold_shift_V": -0.724, "largest_force_left_eV_per_angstrom": 0.071, "dopants": {"Eu": {"effective_coordination_number": 5.71, "oxygen_bond_angstrom": 2.336, "share_of_its_oxygens_on_Si": 0.55, "share_of_its_oxygens_on_Hf": 0.45}, "Pr": {"effective_coordination_number": 5.43, "oxygen_bond_angstrom": 2.454, "share_of_its_oxygens_on_Si": 0.14, "share_of_its_oxygens_on_Hf": 0.93}}, "Si_O_Si_bridges": 40, "oxygens_on_one_Si": 16, "O_O_bonds": 0}, "structure_from_the_learned_potentials": {"cell_angstrom": [10.5, 10.5, 29.0], "elements": "O O Si O O O O O O Si Si O Si Si Si O O O Si O O O Si O O O Si Si O O Si O O O Si O Si O O Si O O O O O Si O Si O Si Si O O Si Si Si O O O O O Si O O O O Si Si O O O O Hf O O Hf Hf O O Hf O O O Hf O O O O O O O O O Hf O O O Hf Hf O O Hf O Hf O O Hf O Hf O Hf O O O Hf O Hf Hf O O O O O Hf Hf O Hf Hf Hf Hf O O O O O O Hf O O O O Hf O O O O O Eu Pr O O O O O O O Pr O Eu O Eu Eu Eu Eu", "tags": "01111011100000101111101111100001011011100010001001100011011011101101010121122121111122211211222211222111122221212111122222112112111111221122222211111111111111111111", "positions_angstrom": [[4.499, 5.243, 7.967], [1.685, 1.837, 9.696], [8.755, 2.026, 12.733], [7.395, 10.434, 17.983], [0.939, 9.596, 10.55], [5.368, 9.921, 7.797], [8.074, 2.493, 14.136], [0.189, 8.179, 12.728], [9.935, 7.364, 10.213], [0.792, 3.009, 8.618], [7.914, 2.068, 6.343], [8.447, 5.785, 8.476], [2.76, 0.124, 5.603], [0.438, 2.083, 5.833], [8.586, 6.473, 9.949], [2.792, 8.955, 5.189], [2.125, 4.837, 12.634], [5.371, 8.632, 11.686], [0.612, 8.088, 11.081], [9.34, 5.87, 13.227], [9.976, 6.963, 15.308], [0.823, 3.657, 5.448], [5.982, 7.236, 11.231], [6.168, 1.148, 9.764], [8.883, 10.293, 15.76], [9.784, 3.286, 12.271], [2.113, 0.317, 10.346], [3.788, 9.513, 7.99], [1.086, 4.467, 7.899], [6.609, 2.054, 5.338], [2.963, 7.455, 6.02], [5.083, 6.474, 10.089], [4.731, 3.863, 5.713], [7.533, 2.458, 11.612], [4.64, 5.024, 9.591], [4.02, 1.155, 5.184], [3.233, 7.948, 15.422], [1.936, 6.859, 15.427], [7.406, 7.439, 10.408], [8.201, 5.135, 7.02], [9.337, 1.757, 5.59], [6.716, 5.608, 6.45], [0.626, 4.897, 10.574], [8.079, 3.522, 7.047], [2.84, 0.066, 7.222], [6.01, 0.874, 8.213], [5.567, 3.746, 10.178], [5.057, 2.26, 5.871], [9.622, 5.495, 6.249], [9.809, 4.026, 10.811], [6.056, 2.304, 10.877], [3.342, 8.028, 7.497], [1.396, 0.926, 5.143], [5.08, 5.308, 6.438], [0.7, 7.098, 16.428], [2.01, 5.463, 11.169], [7.493, 1.018, 7.534], [2.55, 0.542, 11.932], [6.186, 6.177, 12.405], [1.676, 6.366, 6.037], [3.17, 4.759, 10.253], [7.765, 9.297, 15.079], [9.895, 3.087, 9.484], [4.261, 6.503, 5.64], [3.301, 9.989, 9.525], [1.913, 7.09, 11.053], [0.707, 5.04, 6.386], [9.588, 7.366, 13.685], [0.707, 1.94, 7.415], [5.047, 1.73, 11.978], [5.08, 1.998, 7.483], [6.436, 10.114, 14.609], [9.016, 4.938, 22.318], [5.38, 10.402, 20.218], [6.028, 7.752, 19.407], [3.765, 2.351, 23.424], [7.265, 2.352, 23.426], [6.78, 5.476, 15.229], [5.514, 6.3, 23.799], [1.85, 9.812, 17.882], [2.018, 0.276, 19.991], [5.406, 3.727, 13.963], [8.983, 7.468, 18.7], [8.94, 9.288, 17.712], [0.261, 9.074, 22.042], [9.017, 3.495, 23.848], [3.764, 9.073, 22.04], [2.994, 4.162, 14.878], [9.135, 5.408, 20.246], [3.768, 6.352, 21.84], [7.756, 8.136, 16.314], [0.708, 5.999, 17.642], [7.259, 9.072, 22.041], [9.009, 10.186, 22.326], [7.262, 6.353, 21.84], [9.01, 1.052, 23.798], [1.576, 8.169, 19.33], [0.255, 6.67, 19.698], [5.512, 10.19, 22.329], [7.269, 3.823, 22.032], [2.014, 3.493, 23.842], [10.5, 1.297, 19.821], [8.749, 2.166, 19.262], [5.577, 3.799, 18.282], [7.15, 5.283, 17.968], [0.265, 6.354, 21.839], [5.517, 4.94, 22.317], [5.513, 1.055, 23.805], [0.261, 7.597, 23.429], [8.998, 10.25, 20.243], [3.763, 7.598, 23.428], [5.803, 2.254, 19.498], [9.008, 8.741, 23.853], [4.6, 3.016, 16.572], [2.058, 4.192, 18.345], [3.331, 0.786, 17.78], [7.305, 6.336, 19.723], [0.263, 2.35, 23.422], [2.012, 6.298, 23.795], [3.767, 3.822, 22.03], [2.013, 1.051, 23.796], [0.26, 1.103, 21.839], [8.364, 8.406, 13.828], [7.242, 0.838, 19.702], [7.259, 7.597, 23.43], [10.455, 0.242, 18.1], [2.766, 1.935, 15.98], [2.012, 10.185, 22.323], [8.176, 5.968, 16.412], [4.648, 5.014, 15.482], [4.084, 5.3, 17.585], [1.868, 5.412, 20.002], [5.652, 5.087, 20.082], [0.393, 8.565, 16.961], [3.77, 1.103, 21.841], [2.012, 8.741, 23.851], [3.916, 1.252, 19.688], [0.812, 2.942, 19.164], [7.26, 1.103, 21.842], [0.265, 3.823, 22.028], [5.51, 8.744, 23.857], [2.016, 4.937, 22.317], [9.013, 6.3, 23.797], [5.515, 3.497, 23.843], [1.363, 3.295, 16.629], [4.028, 1.318, 14.492], [9.599, 0.698, 12.798], [0.814, 4.326, 14.499], [9.222, 2.325, 16.887], [7.045, 2.782, 17.024], [1.487, 2.242, 14.098], [8.548, 5.062, 10.831], [3.189, 8.502, 16.974], [4.465, 6.967, 15.14], [3.001, 9.047, 14.243], [3.575, 3.184, 19.113], [3.96, 7.087, 19.371], [9.407, 4.473, 15.924], [7.371, 4.706, 13.191], [1.587, 0.3, 15.96], [1.035, 0.123, 13.759], [4.596, 10.065, 13.01], [6.108, 1.922, 15.222], [3.457, 2.943, 12.987]]}, "structure_after_r2SCAN": {"cell_angstrom": [10.5, 10.5, 29.0], "elements": "O O Si O O O O O O Si Si O Si Si Si O O O Si O O O Si O O O Si Si O O Si O O O Si O Si O O Si O O O O O Si O Si O Si Si O O Si Si Si O O O O O Si O O O O Si Si O O O O Hf O O Hf Hf O O Hf O O O Hf O O O O O O O O O Hf O O O Hf Hf O O Hf O Hf O O Hf O Hf O Hf O O O Hf O Hf Hf O O O O O Hf Hf O Hf Hf Hf Hf O O O O O O Hf O O O O Hf O O O O O Eu Pr O O O O O O O Pr O Eu O Eu Eu Eu Eu", "tags": "01111011100000101111101111100001011011100010001001100011011011101101010121122121111122211211222211222111122221212111122222112112111111221122222211111111111111111111", "positions_angstrom": [[4.499, 5.243, 7.967], [1.78, 2.03, 9.608], [8.775, 2.347, 12.655], [7.492, 11.384, 17.551], [0.885, 9.898, 10.24], [5.368, 9.921, 7.797], [8.128, 2.839, 14.07], [0.216, 8.592, 12.446], [9.917, 7.62, 9.994], [0.792, 3.009, 8.618], [7.914, 2.068, 6.343], [8.447, 5.785, 8.476], [2.76, 0.124, 5.603], [0.438, 2.083, 5.833], [8.587, 6.683, 9.83], [2.792, 8.955, 5.189], [2.128, 5.457, 12.526], [5.393, 8.941, 11.456], [0.587, 8.41, 10.814], [9.454, 6.335, 13.023], [9.947, 7.626, 15.064], [0.823, 3.657, 5.448], [5.983, 7.53, 11.038], [6.184, 1.298, 9.738], [8.983, 10.779, 15.362], [9.793, 3.649, 12.248], [2.149, 0.493, 10.223], [3.788, 9.513, 7.99], [1.086, 4.467, 7.899], [6.609, 2.054, 5.338], [2.963, 7.455, 6.02], [5.087, 6.723, 9.912], [4.731, 3.863, 5.713], [7.586, 2.718, 11.516], [4.684, 5.216, 9.571], [4.02, 1.155, 5.184], [3.207, 8.479, 15.274], [1.908, 7.405, 15.296], [7.405, 7.68, 10.196], [8.201, 5.135, 7.02], [9.337, 1.757, 5.59], [6.716, 5.608, 6.45], [0.661, 5.152, 10.459], [8.079, 3.522, 7.047], [2.84, 0.066, 7.222], [6.01, 0.874, 8.213], [5.638, 3.972, 10.124], [5.057, 2.26, 5.871], [9.622, 5.495, 6.249], [9.849, 4.289, 10.743], [6.122, 2.524, 10.792], [3.342, 8.028, 7.497], [1.396, 0.926, 5.143], [5.08, 5.308, 6.438], [0.632, 7.752, 16.209], [2.016, 5.843, 10.996], [7.493, 1.018, 7.534], [2.551, 0.751, 11.786], [6.183, 6.48, 12.216], [1.676, 6.366, 6.037], [3.234, 4.98, 10.298], [7.808, 9.806, 14.743], [9.931, 3.204, 9.529], [4.261, 6.503, 5.64], [3.348, 10.093, 9.497], [1.905, 7.44, 10.707], [0.707, 5.04, 6.386], [9.6, 7.857, 13.42], [0.707, 1.94, 7.415], [5.082, 2.045, 11.902], [5.08, 1.998, 7.483], [6.462, 10.599, 14.326], [8.965, 5.834, 22.006], [5.374, 11.238, 19.912], [5.987, 8.604, 19.025], [3.713, 3.247, 23.111], [7.213, 3.248, 23.113], [6.735, 6.142, 14.984], [5.462, 7.196, 23.486], [1.857, 10.518, 17.651], [1.966, 1.071, 19.716], [5.473, 4.173, 13.844], [8.96, 8.353, 18.501], [8.942, 10.055, 17.359], [0.209, 9.97, 21.73], [8.966, 4.392, 23.535], [3.713, 9.97, 21.727], [3.043, 4.679, 14.663], [9.077, 6.252, 19.953], [3.717, 7.248, 21.528], [7.735, 8.763, 16.059], [0.546, 6.681, 17.434], [7.207, 9.969, 21.728], [8.958, 11.082, 22.013], [7.211, 7.25, 21.528], [8.959, 1.948, 23.486], [1.577, 8.916, 19.063], [0.197, 7.471, 19.434], [5.461, 11.086, 22.016], [7.218, 4.72, 21.72], [1.962, 4.389, 23.529], [10.474, 2.046, 19.523], [8.738, 2.965, 18.975], [5.558, 4.605, 18.066], [7.112, 6.105, 17.744], [0.214, 7.25, 21.526], [5.466, 5.836, 22.004], [5.462, 1.951, 23.492], [0.21, 8.493, 23.116], [8.924, 11.104, 19.955], [3.712, 8.494, 23.116], [5.766, 3.077, 19.274], [8.957, 9.638, 23.54], [4.566, 3.671, 16.42], [1.992, 4.943, 18.103], [3.369, 1.452, 17.548], [7.257, 7.235, 19.432], [0.212, 3.247, 23.11], [1.961, 7.194, 23.482], [3.716, 4.718, 21.718], [1.961, 1.947, 23.483], [0.209, 1.999, 21.526], [8.322, 8.84, 13.506], [7.213, 1.663, 19.371], [7.208, 8.494, 23.117], [10.436, 0.956, 17.819], [2.772, 2.619, 15.774], [1.961, 11.081, 22.011], [8.111, 6.646, 16.154], [4.672, 5.564, 15.246], [4.045, 6.016, 17.31], [1.825, 6.198, 19.724], [5.589, 5.97, 19.8], [0.396, 9.249, 16.701], [3.719, 1.999, 21.529], [1.961, 9.637, 23.539], [3.89, 2.052, 19.415], [0.741, 3.708, 18.885], [7.209, 2.0, 21.529], [0.214, 4.719, 21.716], [5.458, 9.641, 23.545], [1.965, 5.833, 22.004], [8.962, 7.196, 23.484], [5.464, 4.394, 23.531], [1.33, 3.997, 16.392], [4.002, 1.839, 14.376], [9.608, 1.024, 12.612], [0.785, 4.921, 14.275], [9.192, 3.064, 16.671], [7.009, 3.647, 16.831], [1.523, 2.789, 13.883], [8.592, 5.332, 10.798], [3.186, 9.106, 16.798], [4.426, 7.522, 14.891], [2.92, 9.569, 14.11], [3.506, 3.947, 18.863], [3.916, 7.804, 19.036], [9.298, 5.136, 15.621], [7.485, 5.08, 13.103], [1.591, 0.98, 15.82], [1.073, 0.59, 13.662], [4.618, 10.42, 12.823], [6.088, 2.363, 15.186], [3.512, 3.47, 12.768]]}, "notes_on_the_results": {"known_limit": "Where our DFT code holds a lanthanide's 4f shell in the core, it uses pslibrary's PAW files with an added f projector. That projector was set by agreement with VASP, so a repeat in VASP isn't wholly independent. "}, "run_times": ["melt and quench of 2 cells with the learned potential PET-MAD, 64 runs (164 atoms): 2,054 to 5,279 s each on 4 vCPUs (AMD EPYC, Intel Xeon).", "r²SCAN relaxation in VASP, 128 runs (164 atoms): 1,186 to 5,922 s each on 16 vCPUs (AMD EPYC, Intel Xeon).", "HSE06 single point in VASP, 4 runs (164 atoms): 1,214 to 2,394 s each on 16 vCPUs (AMD EPYC)."]}